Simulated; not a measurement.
{"formula": "Mn3AuN", "space_group": "Pm-3m", "property": "shifts of the vibrations at Γ with pressure", "method": {"name": "harmonic modes at Γ, from force constants by displacements in r²SCAN, in cells with 2% less and more volume, with the shape and atoms relaxed, in the same magnetic order", "program": "The DFT code, with our own scripts for the modes and their slopes", "known_error": "In our only test on a metal, Sb, the slope was nearly twice the measured one, while in 14 insulators without moments, half of 62 measured slopes, all under 10 cm⁻¹ per GPa, were met within 0.4."}, "notes": ["A Grüneisen parameter is −d ln ν/d ln V, and a slope is that times the frequency over the bulk modulus, both at zero pressure and 0 K.", "In our tests, two codes' Grüneisen parameters differed by up to 0.15 for lines above 170 cm⁻¹, and mostly by up to 0.4 for those from 90 to 150, and none under 90 was compared. For a line near 90 cm⁻¹ that pressure softens fast, they were −5.9 and −4.4.", "In our tests on 20 non-magnetic metals in r²SCAN, 1.5 times the k-points along each axis changed the highest line's Grüneisen parameter by 3% or less in 18, and by 10 and 14% in the other two.", "The k-points can move a metal's low modes far: in our tests a denser mesh raised one by half in one metal, and made a large imaginary one real in another.", "The values leave out spin–orbit coupling.", "The remaining notes are on the crystal's structure and ground state.", "r²SCAN can give a metal moments that are too large, or that the real one lacks, and can choose the wrong order.", "r²SCAN's large moments on Mn made several metals' volumes over 5% too large in our tests."], "caution": "Some of these results are doubtful; see the notes after them.", "values": {"highest_mode_slope_cm-1_per_GPa": 7.2, "highest_mode_gruneisen_parameter": 1.78, "least_gruneisen_parameter_of_modes_from_50_cm-1": 1.13, "modes": [{"frequency_cm-1": 129, "symmetry": "T1u", "allowed_in": "infrared", "gruneisen_parameter": 2.5, "slope_cm-1_per_GPa": 2.1, "kinetic_energy_and_motion": "Mn 49%, Au 47%"}, {"frequency_cm-1": 179, "symmetry": "T2u", "allowed_in": "neither Raman nor infrared", "gruneisen_parameter": 2.05, "slope_cm-1_per_GPa": 2.5, "kinetic_energy_and_motion": "Mn 100%"}, {"frequency_cm-1": 278, "symmetry": "T1u", "allowed_in": "infrared", "gruneisen_parameter": 1.13, "slope_cm-1_per_GPa": 2.1, "kinetic_energy_and_motion": "Mn 93%"}, {"frequency_cm-1": 599, "symmetry": "T1u", "allowed_in": "infrared", "gruneisen_parameter": 1.78, "slope_cm-1_per_GPa": 7.2, "kinetic_energy_and_motion": "N 86%; stretches Mn–N"}], "bulk_modulus_GPa": 148}, "structure": {"cell": {"a": 4.017}, "sites": [["Mn", "3c", 0, 0.5, 0.5], ["Au", "1a", 0, 0, 0], ["N", "1b", 0.5, 0.5, 0.5]], "relaxed_in": "r²SCAN", "starting_structure": "a calculated one from the Materials Cloud three-dimensional crystals database, as copied in the data set Massive Atomic Diversity"}, "ground_state": {"method": "r²SCAN", "program": "dft", "energy_above_hull_meV_per_atom": 0, "magnetic_order": "ferromagnetic", "kind_of_order_is_decided_in_this_method": false}, "notes_on_the_results": {"notes": ["If it's really a metal, free electrons largely hide the infrared lines.", "A separate calculation of its harmonic spectrum, by frozen waves, found no imaginary mode at its own wavevectors.", "The remaining notes are on the crystal's structure and ground state.", "The magnetic order is undecided, since the lowest states are too close to rank with confidence."]}, "run_times": {"this_property": ["r²SCAN relaxation in a fixed cell, 3 runs (5 atoms, 1,372 k-points, spin-polarised, 1 step): 12 to 13 s each on 4 vCPUs (AMD EPYC), summing to 38 s.", "r²SCAN finite-difference Γ-point phonons with their ground state, 3 runs (5 atoms, 1,372 k-points, spin-polarised): 54 to 62 s each on 16 vCPUs (AMD EPYC), summing to 2.9 min.", "Together these used 49 vCPU-minutes."]}}